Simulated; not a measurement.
{"formula": "CuMn2(PO4)3", "space_group": "P-1", "property": "relaxed structure and formation energy", "method": {"name": "r²SCAN+U (U = 3 eV on Cu and 1.7 eV on Mn)", "program": "dft", "known_error": "On oxides, oxysalts and halides of mono- and divalent Cu in our tests, each left out of the fit of its elements' energies, it missed measured formation enthalpies by 0.02 eV per atom on average. Its competing phases and elements may have used any of our builds. Put on one zero, their energies agreed within 0.13 meV per atom in nine of ten, but about one magnetic run in fifty ended in another state."}, "notes": ["A learned potential took the relaxation's first steps, and DFT finished it. No distortion of lower symmetry was looked for, except any that an order of spins or orbitals brings, so the crystal may be unstable against one.", "The hull is built from a list of measured and predicted phases of these elements, in the same method. Most of those were relaxed by a learned potential and then loosely by DFT, which in a few left the potential's cell as it was.", "The energies of the metals with a U, and of O₂, F₂ and Cl₂, each have a shift that is fitted to measured formation enthalpies.", "A label such as Cu1 counts that element's sites, in the structure's order.", "The formation energy is relative to Cu's fitted energy, Mn's fitted energy, black P (measured enthalpies usually start from red P or else from white P, which lies higher) and O₂'s fitted energy.", "Its gap is called direct or indirect in the zone of the magnetic cell, which is twice as large as the crystal's primitive cell and folds its bands.", "In our tests on ten oxides and oxychlorides of divalent Cu, the gap in r²SCAN with a U missed measured ones by 0.4 eV on average, and was from 1.0 too narrow to 0.4 too wide.", "r²SCAN+U can choose the wrong magnetic order, or give one to a crystal that really has none.", "Where Cu is beyond divalent, the gap and the moments can be false: r²SCAN with a U gave both to LaCuO₃, whose films are paramagnetic metals (Wang et al., arXiv:2504.07369, 2025)."], "caution": "Some of these results are doubtful; see the notes after them.", "structure": {"cell": {"a": 8.083, "b": 8.365, "c": 8.352, "alpha": 60.44, "beta": 87.54, "gamma": 61.2}, "sites": [["Cu", "1a", 0, 0, 0], ["Cu", "1f", 0.5, 0, 0.5], ["Mn", "2i", 0.0627, 0.2928, 0.3531], ["Mn", "2i", 0.4302, 0.7167, 0.139], ["P", "2i", 0.2434, 0.199, 0.0471], ["P", "2i", 0.273, 0.4698, 0.4751], ["P", "2i", 0.2591, 0.7715, 0.7619], ["O", "2i", 0.0717, 0.3968, 0.8855], ["O", "2i", 0.092, 0.6339, 0.4924], ["O", "2i", 0.0539, 0.8372, 0.689], ["O", "2i", 0.2235, 0.0008, 0.0911], ["O", "2i", 0.2363, 0.8295, 0.9189], ["O", "2i", 0.2877, 0.5984, 0.2709], ["O", "2i", 0.257, 0.1932, 0.2338], ["O", "2i", 0.2623, 0.2853, 0.486], ["O", "2i", 0.331, 0.8957, 0.6067], ["O", "2i", 0.4443, 0.1534, 0.013], ["O", "2i", 0.454, 0.3514, 0.6323], ["O", "2i", 0.3943, 0.5255, 0.862]], "relaxed_in": "r²SCAN+U (U = 3 eV on Cu and 1.7 eV on Mn)", "before_relaxation": {"source": "a calculated one from the Materials Project", "space_group": "P-1", "cell": {"a": 8.272, "b": 8.518, "c": 8.527, "alpha": 60.72, "beta": 88.88, "gamma": 61.18}, "sites": [["Cu", "1a", 0, 0, 0], ["Cu", "1f", 0.5, 0, 0.5], ["Mn", "2i", 0.0705, 0.291, 0.3519], ["Mn", "2i", 0.4258, 0.7146, 0.1433], ["P", "2i", 0.2438, 0.2055, 0.0417], ["P", "2i", 0.2586, 0.4891, 0.4675], ["P", "2i", 0.2628, 0.7817, 0.7542], ["O", "2i", 0.0647, 0.4097, 0.892], ["O", "2i", 0.0714, 0.6137, 0.5018], ["O", "2i", 0.0722, 0.8181, 0.6843], ["O", "2i", 0.2276, 0.0181, 0.0609], ["O", "2i", 0.2365, 0.8096, 0.9261], ["O", "2i", 0.2465, 0.6677, 0.2743], ["O", "2i", 0.2619, 0.173, 0.2391], ["O", "2i", 0.2718, 0.3137, 0.4431], ["O", "2i", 0.2952, 0.9526, 0.6011], ["O", "2i", 0.4356, 0.1775, 0.0056], ["O", "2i", 0.4397, 0.365, 0.6262], ["O", "2i", 0.4397, 0.5612, 0.8175]]}}, "values": {"formation_energy_eV_per_atom": -2.096, "energy_above_hull_meV_per_atom": 50, "band_gap_eV": 0.99, "gap_is_direct": true, "least_direct_gap_eV": 0.99, "density_g_per_cm3": 3.66, "volume_Å3_per_atom": 11.56, "magnetic_order": "antiferromagnetic", "kind_of_order_is_decided_in_this_method": false, "net_moment_μB_per_formula_unit": 0.0, "dimensions_of_bonding": 3, "is_polar": false, "nearest_neighbours_Å": {"P–O": 1.49, "Mn–O": 1.83, "Cu–O": 1.92}, "neighbours": {"Cu1": "6 O (2 at 1.99, 2 at 2.09 and 2 at 2.69 Å)", "Cu2": "6 O (2 at 1.92, 2 at 2.17 and 2 at 2.28 Å, the nearest two 180° apart)", "Mn1": "6 O (5 at 1.87 to 2.06 and 1 at 2.60 Å) [MnO₆ octahedron, uneven bonds, angles 70 to 105°]", "Mn2": "6 O at 1.83 to 1.97 Å [MnO₆ octahedron, angles 77 to 101°]", "P1, P2 and P3": "4 O at 1.49 to 1.60 Å", "O1, O2, O3, O10 and O11": "1 P at 1.49 to 1.53 Å and 1 Mn at 1.85 to 2.06 Å (P–O–Mn 136 to 152°)", "O4, O5 and O8": "1 P at 1.54 to 1.60 Å, 1 Mn at 1.96 to 1.97 Å and 1 Cu at 1.99 to 2.17 Å", "O6": "1 P at 1.54 Å, 1 Mn at 1.85 Å (P–O–Mn 141°) and 1 Cu at 2.69 Å", "O7": "1 P at 1.54 Å, 1 Mn at 1.89 Å (P–O–Mn 132°) and 1 Cu at 2.28 Å", "O9": "1 P at 1.51 Å, 1 Cu at 1.92 Å (P–O–Cu 157°) and 1 Mn at 2.60 Å", "O12": "1 P at 1.53 Å and 1 Mn at 1.83 Å (P–O–Mn 151°)"}, "shortest_distances_of_other_pairs_Å": {"Cu–Mn": 2.96}, "lowest_mixture_of_other_formulas": [{"formula": "MnPO4", "space_group": "P2_1/c", "share_of_atoms": 0.667, "formation_energy_eV_per_atom": -2.34, "structure_is_by_analogy": true}, {"formula": "Cu2P2O7", "space_group": "C2/c", "share_of_atoms": 0.306, "formation_energy_eV_per_atom": -1.918, "structure_is_from": "the Materials Project"}, {"formula": "O2", "share_of_atoms": 0.028}], "energy_above_that_mixture_meV_per_atom": 50}, "notes_on_the_results": {"notes": ["The crystal's relaxation moved far from the starting structure.", "Through its 6 O, each Cu shares faces with 2 Mn, and corners with 6 P. Through its 6 O, each Mn shares a face with 1 Cu, and corners with 6 P. Through its 4 O, each P shares corners with 2 Cu and 4 Mn.", "No other structure of this formula was found to lie lower.", "The magnetic order is undecided, since the lowest states are too close to rank with confidence.", "Occupations of the d shells' natural orbitals, out of 1 for each spin, with U = 3 eV on Cu and 1.7 eV on Mn: Cu1, majority 1.00 × 3, 0.99 × 2 and minority 1.00 × 3, 0.99, 0.28; Cu2, majority 1.00 × 2, 0.99 × 3 and minority 1.00 × 3, 0.99, 0.23; Mn1, majority 0.99 × 3, 0.98, 0.41 and minority 0.24, 0.12, 0.09, 0.07, 0.06; Mn2, majority 0.99 × 3, 0.45, 0.44 and minority 0.31, 0.29, 0.16, 0.14, 0.13.", "The electrons with a U may settle in several states, and this is the lowest that a search found in this cell."]}, "run_times": {"relaxation_and_ground_state": ["The learned potential PET-OMat, first guess at the structure, which DFT may not use (36 atoms): 25 s on 4 vCPUs (AMD EPYC).", "r²SCAN+U single point, 80 runs (spin-polarised): from 9 s (36 atoms, 3×3×3 k-mesh, light settings) to 6.5 min (36 atoms, 144 k-points) on 16 vCPUs, summing to 77 min.", "r²SCAN+U search for the lowest filling of the orbitals (36 atoms, 8 k-points, spin-polarised, light settings): 5.7 min on 4 vCPUs (Intel Xeon).", "r²SCAN+U search for the lowest filling of the orbitals (72 atoms, 4 k-points, spin-polarised, light settings): 31 s on 16 vCPUs (AMD EPYC).", "r²SCAN+U relaxation (36 atoms, 48 k-points, spin-polarised, 18 steps): 2.6 min on 16 vCPUs (Intel Xeon).", "r²SCAN+U single point with band energies, 2 runs (72 atoms, 72 k-points, spin-polarised): 5.6 min (bands at 8 k-points) and 5.8 min (bands at 117 k-points) on 16 vCPUs.", "Together these used 25 vCPU-hours."]}}